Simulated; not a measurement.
{"formula": "C13H28N2O13", "space_group": "P1", "property": "Bader charges", "method": {"name": "r²SCAN+rVV10, with Bader's analysis of the density", "program": "our DFT code", "known_error": "In our tests on over 100 crystals, our DFT code's and VASP's mean charges of an element differed by 0.01 e in the median, and by about 0.3 e at most, in perchlorates, where our DFT code's match a calculation with all the electrons."}, "notes": ["Sites are numbered by element in the order of the structure's list, and are given only where an element's atoms differ by 0.05 e or more.", "A Bader charge is not an oxidation state: in a salt it's usually smaller, and in an alloy it also counts how the atoms share the space.", "Our own script averages the atoms' charges, and gives any maximum of the density on a bond between two like atoms of a non-metal or metalloid to those atoms.", "The remaining notes are on the crystal's structure and ground state.", "In a crystal of molecules, the gap in r²SCAN+rVV10 was typically 35 to 45% narrower than by G₀W₀ in our tests."], "values": {"mean_charges_e": {"C": 0.7, "H": 0.32, "O": -1.2, "N": -1.29}, "charges_of_unlike_sites_e": {"C1": 0.51, "C2": 0.49, "C3": 0.51, "C4": 1.05, "C5": 0.46, "C6": 0.53, "C7": 0.55, "C8": 0.51, "C9": 2.01, "C10": 0.92, "C11": 0.55, "C12": 0.52, "C13": 0.5, "H1": 0.64, "H2": 0.01, "H3": 0.06, "H4": 0.63, "H5": 0.04, "H6": 0.64, "H7": 0.65, "H8": 0.03, "H9": 0.63, "H10": 0.04, "H11": 0.04, "H12": 0.64, "H13": 0.04, "H14": 0.64, "H15": 0.48, "H16": 0.05, "H17": 0.07, "H18": 0.65, "H19": 0.03, "H20": 0.05, "H21": 0.64, "H22": 0.65, "H23": 0.49, "H24": 0.04, "H25": 0.64, "H26": 0.48, "H27": 0.05, "H28": 0.05, "O1": -1.11, "O2": -1.2, "O3": -1.3, "O4": -1.21, "O5": -1.2, "O6": -1.26, "O7": -1.22, "O8": -1.2, "O9": -1.11, "O10": -1.27, "O11": -1.21, "O12": -1.2, "O13": -1.14}, "mean_basin_volumes_Å3": {"C": 5.9, "H": 4.2, "O": 15.6, "N": 15.2}}, "structure": {"cell": {"a": 4.646, "b": 7.429, "c": 12.923, "alpha": 87.67, "beta": 86.57, "gamma": 77.29}, "sites": [["C", "1a", 0, 0, 0], ["C", "1a", 0.0086, 0.8509, 0.3968], ["C", "1a", 0.0381, 0.6022, 0.5373], ["C", "1a", 0.1437, 0.7053, 0.2337], ["C", "1a", 0.1647, 0.8408, 0.0645], ["C", "1a", 0.182, 0.5116, 0.1917], ["C", "1a", 0.1971, 0.6559, 0.0134], ["C", "1a", 0.3518, 0.5046, 0.0866], ["C", "1a", 0.5409, 0.2239, 0.7267], ["C", "1a", 0.7207, 0.0969, 0.5582], ["C", "1a", 0.8332, 0.1774, 0.4568], ["C", "1a", 0.8533, 0.0481, 0.3672], ["C", "1a", 0.8791, 0.7914, 0.5004], ["H", "1a", -0.0261, 0.068, 0.2189], ["H", "1a", 0.0578, 0.1965, 0.4683], ["H", "1a", 0.0386, 0.5049, 0.4763], ["H", "1a", 0.0703, 0.6879, 0.771], ["H", "1a", 0.1292, 0.0149, 0.9275], ["H", "1a", 0.2202, 0.2838, 0.2752], ["H", "1a", 0.2113, 0.2814, 0.0472], ["H", "1a", 0.2461, 0.8438, 0.4021], ["H", "1a", 0.3391, 0.9214, 0.724], ["H", "1a", 0.3349, 0.6553, 0.9412], ["H", "1a", 0.3619, 0.7341, 0.2473], ["H", "1a", 0.3716, 0.7365, 0.6639], ["H", "1a", 0.3854, 0.8625, 0.0797], ["H", "1a", 0.4666, 0.5054, 0.5244], ["H", "1a", 0.4758, 0.3237, 0.8727], ["H", "1a", 0.4891, 0.0878, 0.5529], ["H", "1a", 0.5722, 0.5278, 0.0976], ["H", "1a", 0.5702, 0.3606, 0.3659], ["H", "1a", 0.6283, 0.0449, 0.346], ["H", "1a", 0.6465, 0.7878, 0.4918], ["H", "1a", 0.7284, 0.6938, 0.7689], ["H", "1a", 0.7386, 0.2256, 0.054], ["H", "1a", 0.7887, 0.3673, 0.8043], ["H", "1a", 0.7888, 0.9717, 0.9804], ["H", "1a", 0.9045, 0.6215, 0.9179], ["H", "1a", 0.9467, 0.2221, 0.6577], ["H", "1a", 0.9199, 0.5611, 0.6069], ["H", "1a", 0.9611, 0.4859, 0.1835], ["O", "1a", -0.0036, 0.8381, 0.161], ["O", "1a", 0.0027, 0.125, 0.2834], ["O", "1a", 0.3086, 0.1654, 0.7263], ["O", "1a", 0.3316, 0.6062, 0.5607], ["O", "1a", 0.3367, 0.3784, 0.2622], ["O", "1a", 0.3784, 0.7867, 0.7328], ["O", "1a", 0.3952, 0.3295, 0.0404], ["O", "1a", 0.6482, 0.3516, 0.4354], ["O", "1a", 0.8991, 0.9182, 0.5779], ["O", "1a", 0.9172, 0.6203, 0.7932], ["O", "1a", 0.9179, 0.6225, 0.9943], ["O", "1a", 0.9497, 0.1643, 0.0578], ["O", "1a", 0.967, 0.7197, 0.3245], ["N", "1a", 0.614, 0.3057, 0.8088], ["N", "1a", 0.7385, 0.2105, 0.6425]], "relaxed_in": "r²SCAN+rVV10", "starting_structure": "a measured one from the Crystallography Open Database"}, "ground_state": {"method": "r²SCAN+rVV10", "program": "our DFT code", "energy_above_hull_meV_per_atom": 182, "magnetic_order": "none"}, "run_times": {"this_property": ["Our DFT code, r²SCAN+rVV10 single point with Bader charges (56 atoms, 96 k-points): 39 s on 16 vCPUs (AMD EPYC)."]}}